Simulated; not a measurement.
{"formula": "TaV2Sn", "space_group": "Ama2", "property": "relaxed structure and formation energy", "method": {"name": "r²SCAN", "program": "dft", "known_error": "On magnetic metals in our tests, it missed measured formation enthalpies by 0.08 eV per atom and volumes by 2% on average. Its competing phases and elements may have used any of our builds. Put on one zero, their energies agreed within 0.13 meV per atom in nine of ten, but about one magnetic run in fifty ended in another state."}, "notes": ["A learned potential took the relaxation's first steps, and DFT finished it. No distortion of lower symmetry was looked for, except any that an order of spins or orbitals brings, so the crystal may be unstable against one.", "The values with spin–orbit coupling rest on a further run, with no atom moved and the spins started along c. All the others leave it out.", "The hull is built from a list of measured and predicted phases of these elements, in the same method. Most of those were relaxed by a learned potential and then loosely by DFT, which in a few left the potential's cell as it was.", "In our tests the cohesive energies of 22 transition metals missed by 0.4 eV per atom on average, and a compound carries its elements' errors in proportion.", "The states at the Fermi level are averaged over about 0.1 eV.", "A label such as V1 counts that element's sites, in the structure's order.", "The formation energy is relative to bcc Ta, bcc V and grey Sn.", "Our list of phases has no other structure of this formula, so none was compared.", "r²SCAN puts grey tin, the reference for Sn, about 0.1 eV per atom too far below white tin, the metal (against the real difference in Mehl et al., arXiv:2010.07168). So a metal's formation energy can be about 0.1 eV too high for each Sn atom, as our fit to measured intermetallics also finds, with a wide scatter. That changes its energy above the hull only where elemental Sn is a competing phase.", "r²SCAN can give a metal moments that are too large, or that the real one lacks, and can choose the wrong order."], "values": {"formation_energy_eV_per_atom": -0.088, "energy_above_hull_meV_per_atom": 58, "cohesive_energy_eV_per_atom": 5.23, "band_gap_eV": 0.0, "states_at_fermi_level_per_eV_per_atom": 0.88, "unenhanced_sommerfeld_coefficient_mJ_per_K2_per_mol_of_atoms": 2.07, "density_g_per_cm3": 10.05, "volume_Å3_per_atom": 16.58, "magnetic_order": "ferrimagnetic", "kind_of_order_is_decided_in_this_method": true, "net_moment_μB_per_formula_unit": 0.93, "formation_energy_with_spin_orbit_eV_per_atom": -0.089, "band_gap_with_spin_orbit_eV": 0.0, "states_at_fermi_level_with_spin_orbit_per_eV_per_atom": 0.89, "dimensions_of_bonding": 3, "is_polar": true, "nearest_neighbours_Å": {"V–V": 2.53, "Ta–V": 2.54, "V–Sn": 2.81}, "neighbours": {"Ta": "8 V (2 at 2.54 to 2.59 and 6 at 3.04 to 3.17 Å), 4 Sn (1 at 2.87, 2 at 2.88 and 1 at 2.92 Å) and 2 Ta at 3.07 Å", "V1": "6 V (2 at 2.53, 2 at 3.02 and 2 at 3.31 Å, the nearest two 180° apart), 4 Sn (2 at 2.85 and 2 at 2.87 Å) and 4 Ta (2 at 3.04 and 2 at 3.17 Å)", "V2": "4 Ta (1 at 2.54, 1 at 2.59 and 2 at 3.08 Å), 4 Sn (2 at 2.81 and 2 at 2.82 Å) and 6 V (2 at 3.02, 2 at 3.17 and 2 at 3.31 Å)", "Sn": "8 V at 2.81 to 2.87 Å and 4 Ta (1 at 2.87, 2 at 2.88 and 1 at 2.92 Å) [icosahedron]"}, "lowest_mixture_of_other_formulas": [{"formula": "V2Sn", "space_group": "I4/mmm", "share_of_atoms": 0.609, "formation_energy_eV_per_atom": -0.17, "structure_is_from": "OQMD"}, {"formula": "Ta13Sn3", "space_group": "Pmmm", "share_of_atoms": 0.25, "formation_energy_eV_per_atom": -0.091, "structure_is_from": "our own calculations"}, {"formula": "TaV2", "space_group": "P6_3/mmc", "share_of_atoms": 0.141, "formation_energy_eV_per_atom": -0.136, "structure_is_by_analogy": true}], "energy_above_that_mixture_meV_per_atom": 58}, "structure": {"cell": {"a": 5.059, "b": 7.187, "c": 7.299}, "sites": [["Ta", "4b", 0.25, 0.1212, 0], ["V", "4a", 0, 0, 0.3601], ["V", "4b", 0.25, 0.3673, 0.2586], ["Sn", "4b", 0.25, 0.2341, 0.6225]], "relaxed_in": "r²SCAN", "before_relaxation": {"source": "a calculated one from the Open Quantum Materials Database", "space_group": "Ama2", "cell": {"a": 5.057, "b": 7.035, "c": 7.413}, "sites": [["Ta", "4b", 0.25, 0.1252, 0], ["V", "4a", 0, 0, 0.3549], ["V", "4b", 0.25, 0.3565, 0.2666], ["Sn", "4b", 0.25, 0.2268, 0.6238]]}}, "notes_on_the_results": {"notes": ["The TaV₂ in the mixture lies 15 meV per atom below a measured form, which is in space group Fd-3m (COD 1527465)."]}, "run_times": {"relaxation_and_ground_state": ["The learned potential PET-OMat, first guess at the structure, which DFT may not use (8 atoms): 7 s on 4 vCPUs (Intel Xeon).", "r²SCAN single point, 9 runs (8 atoms): from 27 s (360 k-points, light settings) to 64 s (360 k-points, spin-polarised, light settings) on 4 vCPUs (Intel Xeon), summing to 6.5 min.", "r²SCAN single point, 13 runs (spin-polarised): from 12 s (16 atoms, 160 k-points, light settings) to 2.1 min (16 atoms, 350 k-points) on 16 vCPUs, summing to 10 min.", "r²SCAN relaxation, 4 runs (spin-polarised): from 25 s (8 atoms, 288 k-points, 5 steps) to 91 s (16 atoms, 144 k-points, 8 steps) on 16 vCPUs (Intel Xeon), summing to 3.6 min.", "r²SCAN single point, 6 runs (spin-polarised, light settings): from 59 s (16 atoms, 180 k-points) to 3.9 min (16 atoms, 192 k-points) on 16 vCPUs, summing to 16 min.", "r²SCAN single point with band energies (16 atoms, 350 k-points, bands at 174 k-points, spin-polarised): 1.9 min on 16 vCPUs (Intel Xeon).", "r²SCAN single point with density of states (16 atoms, 64 k-points, 512-point k-mesh for the density of states, spin-polarised): 44 s on 16 vCPUs (Intel Xeon).", "r²SCAN+SOC single point with density of states (16 atoms, 64 k-points, 512-point k-mesh for the density of states): 2.2 min on 16 vCPUs (Intel Xeon).", "Together these used 9.6 vCPU-hours."]}}